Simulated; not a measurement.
{"formula": "V3AuN", "space_group": "Cmmm", "property": "magnetic ground state among collinear orders", "method": {"name": "r²SCAN", "program": "dft", "known_error": "On metals of V to Ni other than oxides and halides in our tests, it told rightly whether a magnet has a net moment or is an antiferromagnet in 82 of 96, made strong magnets' net moments 14% too large on average, and gave moments to 13 of 22 that have no magnetic order. Its competing phases and elements may have used any of our builds. Put on one zero, their energies agreed within 0.13 meV per atom in nine of ten, but about one magnetic run in fifty ended in another state."}, "notes": ["The moments are spins alone, and a site's is that within a sphere whose radius is about 0.4 of its atom's shortest bond.", "A label such as V1 counts that element's sites, in the structure's order.", "The values with spin–orbit coupling rest on a further run, with no atom moved and the spins started along c. All the others leave it out.", "Plain r²SCAN's moments in the antiferromagnetic metals that we tested were about right where the measured ones are large, but 1 to 2 μB too high where those are about 2 μB or less. Plain r²SCAN also gives moments, small or large, to many metals that have no magnetic order."], "caution": "Some of these results are doubtful; see the notes after them.", "values": {"magnetic_order": "antiferromagnetic", "kind_of_order_is_decided_in_this_method": true, "net_moment_μB_per_formula_unit": 0.0, "site_moments_μB": {"V1": [1.06, -1.06], "V2": [0.89, -0.89], "V3": [1.08, -1.08]}, "with_spin_orbit": {"sizes_of_spin_moments_μB": {"V": {"from": 0.89, "to": 1.08}}}, "without_it_on_the_same_k_points": {"sizes_of_spin_moments_μB": {"V": {"from": 0.9, "to": 1.08}}}, "list_of_orders": [{"order": "spins opposed in all of the V2–V2 pairs at 2.64 Å, half of the V1–V3 pairs at 2.77 Å, none of the V1–V2 pairs at 2.86 Å, all of the V3–V3 pairs at 3.01 Å, none at 3.90 Å, none of the V1–V1 pairs at 3.94 Å, none of the V3–V3 pairs at 3.94 Å and all of the V1–V2 pairs at 3.95 Å", "energy_meV_per_magnetic_atom": -7.5}, {"order": "the ground state's order (spins opposed in all of the V2–V2 pairs at 2.64 Å, half of the V1–V3 pairs at 2.77 Å, none of the V1–V2 pairs at 2.86 Å, all of the V3–V3 pairs at 3.01 Å, none at 3.90 Å, all of the V1–V1 pairs at 3.94 Å, all of the V3–V3 pairs at 3.94 Å and all of the V1–V2 pairs at 3.95 Å)", "energy_meV_per_magnetic_atom": -6.0}, {"order": "spins opposed in all of the V2–V2 pairs at 2.64 Å, all of the V1–V3 pairs at 2.77 Å, half of the V1–V2 pairs at 2.86 Å, none of the V3–V3 pairs at 3.01 Å, none at 3.90 Å, none of the V1–V1 pairs at 3.94 Å, none of the V3–V3 pairs at 3.94 Å and half of the V1–V2 pairs at 3.95 Å", "energy_meV_per_magnetic_atom": -1.3}, {"order": "spins opposed in none of the V2–V2 pairs at 2.64 Å, all of the V1–V3 pairs at 2.77 Å, all of the V1–V2 pairs at 2.86 Å, none of the V3–V3 pairs at 3.01 Å, none at 3.90 Å, none of the V1–V1 pairs at 3.94 Å, none of the V3–V3 pairs at 3.94 Å and all of the V1–V2 pairs at 3.95 Å", "energy_meV_per_magnetic_atom": 0}]}, "structure": {"cell": {"a": 5.582, "b": 11.411, "c": 3.987}, "sites": [["V", "4e", 0.25, 0.25, 0], ["V", "4g", 0.2415, 0, 0], ["V", "4j", 0, 0.1276, 0.5], ["Au", "4j", 0, 0.3738, 0.5], ["N", "4i", 0, 0.126, 0]], "relaxed_in": "r²SCAN", "starting_structure": "a calculated one from the Alexandria database"}, "ground_state": {"method": "r²SCAN", "program": "dft", "energy_above_hull_meV_per_atom": 33}, "notes_on_the_results": {"notes": ["By their coarse meshes of k-points, the list's energies can be several meV off.", "The crystal lies 33 meV per atom above another structure of this formula, one from our own calculations in space group Pm-3m.", "Spins are opposed in all of the V2–V2 pairs at 2.70 Å and in all of the V1–V1 pairs at 2.79 Å. The pairs that N bridges at over 140° are V–N–V at 3.96 Å (179°) and 3.99 Å (179°), all opposed.", "This is the lowest state found from 30 collinear starts. The list's distances and energies, per V, are from rougher runs with fewer k-points, on the structure relaxed from parallel spins. With the two compared states relaxed and with the full k-points, this state lies 14.5 meV per V below the state that parallel spins led to. The order that is lowest in the list ends 0.8 meV per V above this one. Some spins of a parallel start turned over by themselves, so there is no relaxed parallel state to compare with. The list leaves out further states, from +4.9 up.", "By our own fit to the orders' energies, the couplings compete. So a non-collinear order, which this search leaves out, may be lower."]}}